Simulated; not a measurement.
{"formula": "BaRh3Zn2", "space_group": "P6/mmm", "property": "Bader charges", "method": {"name": "r²SCAN, with Bader's analysis of the density", "program": "our DFT code", "known_error": "In our tests on over 100 crystals, our DFT code's and VASP's mean charges of an element differed by 0.01 e in the median, and by about 0.3 e at most, in perchlorates, where our DFT code's match a calculation with all the electrons."}, "notes": ["A Bader charge is not an oxidation state: in a salt it's usually smaller, and in an alloy it also counts how the atoms share the space.", "Our own script averages the atoms' charges, and gives any maximum of the density on a bond between two like atoms of a non-metal or metalloid to those atoms.", "Electrons between the atoms, as in an electride, count as an atom's unless the density has a maximum there."], "values": {"mean_charges_e": {"Ba": 1.24, "Rh": -0.58, "Zn": 0.24}, "mean_basin_volumes_Å3": {"Ba": 23.2, "Rh": 19.8, "Zn": 12.9}}, "structure": {"cell": {"a": 5.63, "c": 3.95}, "sites": [["Ba", "1a", 0, 0, 0], ["Rh", "3g", 0.5, 0, 0.5], ["Zn", "2c", "1/3", "2/3", 0]], "relaxed_in": "r²SCAN", "starting_structure": "a calculated one from the Alexandria database"}, "ground_state": {"method": "r²SCAN", "program": "our DFT code", "energy_above_hull_meV_per_atom": 34, "magnetic_order": "none"}, "run_times": {"this_property": ["Our DFT code, r²SCAN single point with Bader charges (6 atoms, 1,053 k-points): 15 s on 4 vCPUs (AMD EPYC)."]}}